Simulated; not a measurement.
{"formula": "RbBaScSi3O9", "space_group": "P2_1/c", "property": "point defect", "of": {"defect": "F on O's site", "site": ["O", "4e", 0.0998, 0.7149, 0.0048]}, "method": {"name": "r²SCAN supercell at one k-point, searched from several starting structures in PBEsol, corrected for its size, and set against HSE06's band edges", "program": "VASP 6.6.1, with our DFT code for the band edges and the permittivity, and pydefect 0.10.1 for the correction"}, "notes": ["The remaining notes are on the crystal's structure and ground state.", "The gap in r²SCAN is typically 20 to 30% too narrow, by our tests."], "caution": "Some of these results are doubtful; see the notes after them.", "structure": {"cell": {"a": 6.97, "b": 10.226, "c": 13.758, "beta": 120.36}, "sites": [["Rb", "4e", 0.1648, 0.0537, 0.4207], ["Ba", "4e", 0.1711, 0.0588, 0.9122], ["Sc", "4e", 0.4777, 0.5039, 0.7343], ["Si", "4e", 0.1155, 0.2482, 0.6229], ["Si", "4e", 0.2503, 0.7465, 0.816], ["Si", "4e", 0.3698, 0.7357, 0.058], ["O", "4e", 0.0092, 0.2478, 0.2067], ["O", "4e", 0.0998, 0.7149, 0.0048], ["O", "4e", 0.1939, 0.1072, 0.1107], ["O", "4e", 0.2408, 0.6297, 0.7364], ["O", "4e", 0.2793, 0.1275, 0.6536], ["O", "4e", 0.3014, 0.6069, 0.295], ["O", "4e", 0.4097, 0.706, 0.9498], ["O", "4e", 0.44, 0.6132, 0.5899], ["O", "4e", 0.4945, 0.1252, 0.352]], "relaxed_in": "r²SCAN", "starting_structure": "a measured one from the Crystallography Open Database"}, "values": {"host_band_gap_eV": 6.5, "stable_charges": [1, -1], "transition_levels": [{"charges": "+1/-1", "above_valence_band_eV": 5.13, "below_conduction_band_eV": 1.38}], "formation_energy_with_fermi_level_at_valence_band_top_eV": {"+1": -3.34, "-1": 6.91}, "formation_energy_with_fermi_level_in_mid_gap_eV": -0.09, "growth_for_these_energies": {"favours_the_defect": "most", "chemical_potentials_from_elements_at_0_K_eV": {"F": -5.09, "O": -4.65}, "in_equilibrium_with": ["elemental Si", "solid BaSc₂Si₃O₁₀ from the Materials Project", "solid RbBaScSi₂O₇ from our own calculations", "solid BaF₂ from the Materials Project", "solid Rb₂ScSi₄O₁₀F from the Materials Project"]}}, "ground_state": {"method": "r²SCAN", "program": "our DFT code", "energy_above_hull_meV_per_atom": 0, "magnetic_order": "none"}, "notes_on_the_results": {"notes": ["Charges from +1 to −1 were calculated, in a supercell of 120 atoms whose images lie 12.4 Å apart. There, at one mean-value k-point, away from Γ, VASP relaxed 14 defect structures with PBEsol, and then, with r²SCAN, the best at each charge that the defect held. A relaxation stops, often at its first step in the second functional, once it is predicted to gain under 4 meV more in the first or 8 meV in the second, and that gain is counted. One that runs out of steps may have up to 50 meV left. The size correction (after Kumagai and Oba) uses a static permittivity of 8.5 to 10.1 by axis. Of three sites it is on the one that is lowest at a charge of +1, by 0.36 and 0.40 eV in PBEsol. Its other charges were started only there, and on another site its levels may differ. Of the nine sites that O has, only three were calculated.", "Aligned by the mean electrostatic potential, HSE06's valence-band top lies 0.80 eV below r²SCAN's, and its conduction-band bottom 0.24 eV above r²SCAN's, whose gap is 5.46 eV with the supercell's settings. Unless it is said below, a deep level stays put while those edges move, so its depth changes by that edge's shift.", "The level (+1/−1) takes more than one electron at once (negative U), and there the charge 0 lies 0.16 eV higher with its electron self-trapped (and its self-interaction taken out).", "At a charge of +1, it has 1 Si at 1.64 Å, where O had 2 Si at 1.66 Å (of which 1 Si is now 2.97 Å away), and lies 0.4 Å off the site, and one Si atom has moved 1.0 Å away from the defect's site. At a charge of −1, it has 1 Si at 1.89 Å, 1 Ba at 2.48 Å and 1 Rb at 2.49 Å, where O had 2 Si at 1.66 Å (of which 1 Si is now 2.81 Å away), and lies 1.5 Å off the site.", "The following capture's numbers are only for information, and aren't settled, since one of its two states is never stable. At a charge of 0 the defect can capture a hole from the valence-band top, which frees 5.29 eV. The atoms then move, by 3.2 amu^½ Å in mass-weighted distance, and give 1.24 eV to phonons, so the emission peaks at 4.05 eV. Of that relaxation, 0.37 eV is the correction for the cell's size, mostly for the ions' polarisation beyond it. The motion and its forces are only those within the cell. By the forces that set off that motion, the phonons' mean energy is 77 meV, and so the Huang–Rhys factor is 16. That makes the band 0.73 eV wide at half its height in the cold, and 0.77 eV at 300 K. The two states' parabolas cross 3.3 eV up, which is the classical barrier to capture without light. Any error in HSE06's gap passes into these energies. This capture is at the level (+1/0), 5.29 eV above the valence-band top and 1.21 eV below the conduction-band bottom. That isn't among the levels above, since the state at a charge of 0 misses being stable by 0.16 eV where it comes nearest. In that state the electron traps itself. 92% of its orbital is on one Sc. The Sc's 6 bonds to O, of 2.00 to 2.33 Å, lengthen by between 0.05 and 0.17 Å.", "With the Fermi level at the valence-band top, the formation energy is 1.95 eV at a charge of 0. By these runs that charge is never stable.", "F₂ and O₂ are taken as no richer than at 1000 K and 1 bar, and all else is at 0 K. With the Fermi level less than 3.34 eV above the valence-band top its energy is below zero, so it would form until it had pushed the Fermi level back.", "Only the nearest neighbours are listed, so longer bonds may be left out. HSE06 often makes so wide a gap too narrow, by a few tenths of an eV or, in the widest, by over 2 eV, so levels may lie further from one edge or both than is given, and one just inside the true gap may be missed. The edges' error also passes into the formation energies of charged states, and of those with a shallow or localised carrier."], "on_the_method": {"known_error": "Twenty donors' levels were 0.15 eV from measured ones on average, but the seven deeper than 0.1 eV were 0.4 off and the worst 1.4; formation energies were 0.5 eV off for Schottky and Frenkel pairs, nearly all in halides, and a like calculation of neutral oxygen vacancies was 0.8 eV off."}}, "run_times": {"this_property": ["Our DFT code, r²SCAN single point (60 atoms, 12 k-points): 15 s on 16 vCPUs (Intel Xeon).", "Our DFT code, HSE06 single point with band energies (60 atoms, 8 k-points, bands at 1 k-point): 5.2 min on 32 vCPUs (Intel Xeon).", "Our DFT code, r²SCAN single point with band energies (60 atoms, 36 k-points, bands at 4 k-points): 16 s on 16 vCPUs (AMD EPYC).", "Our DFT code, r²SCAN DFPT Γ-point phonons, permittivity and Born charges with their ground state (60 atoms, 12 k-points, further k-points of its own for the field's response): 4.9 min on 16 vCPUs (Intel Xeon).", "pydefect, finite-size charge corrections, 18 runs: 2 to 3 s each on 4 vCPUs (Intel Xeon), summing to 37 s.", "Its runs, timed or not, include those on the perfect crystal, and any on an element, but not those behind its hull of competing phases."]}}